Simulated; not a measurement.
{"property": "capture of carriers at a defect's level", "host": "germanium", "formula": "Ge", "space_group": "Fd-3m", "defect": "a vacancy of Ge next to an interstitial H", "symbol": "v_Ge–H_i", "level": "(-1/-2)", "series": ["Capture at the levels of v_Ge–H_i in germanium", "Capture at the (-1/-2) level of v_Ge in germanium, alone and with a neighbouring defect", "Capture at the (-1/-2) level of H_i in germanium, alone and with a neighbouring defect"], "method": "Every value is calculated by DFT, and not measured, in our plane-wave PAW DFT code. Each is under its method's name: the screened hybrid HSE06; DD-r²SCAN, which is r²SCAN with a share of 1/ε∞ = 0.065 of unscreened exact exchange; the middle-range hybrid HISS; or plain r²SCAN, whose gap is too narrow. The cell has 216 sites, on the measured lattice (at 298 K, doi:10.1107/S0021889875010965), with a shifted 2×2×2 k-mesh and smooth cutoffs centred on 480 eV (HSE06 and HISS) and 510 eV (DD-r²SCAN and r²SCAN). The defect's runs and the band edges take large frozen cores for Ge. Each charge's start came from a search of many sites, shapes and spins in r²SCAN and HSE06, on an earlier build. HSE06 relaxed those starts. To find two states that a downhill path joins, one charge's structure is then given the other charge and relaxed. Each method relaxed both states at those spins, and followed each along the line through the minima, with closed shells kept unpolarised. Lower electronic states were searched for at both minima's structures, and not at the other points. The points take a looser SCF tolerance than the default, which moved a test's energy by under 0.2 meV. Where the carrier leaves its orbital on the defect, the difference of the two curves is extended as a straight line. Levels have Kumagai and Oba's correction (Phys. Rev. B 89, 195205), and count from that method's own band edges. Cross-sections follow Alkauskas, Yan and Van de Walle (Phys. Rev. B 90, 075202), on each method's anharmonic curves. All take HSE06's electron–phonon coupling with the bands within 26 meV of the edge, uncorrected for the cell's charge, and a point charge's Sommerfeld factor at HSE06's harmonic mean mass. That analysis is by our own code. There is no spin–orbit coupling, dispersion term, vibrational entropy or narrowing of the gap by vibrations.", "lab_check": {"result": "This kind missed most of the marks that were set before it was compared with measurements. Only its levels passed. The figures are HSE06's, mostly for Si, Ge and GaN, and no gate oxide or silicon nitride was checked.", "levels": "Passed in HSE06 and DD-r²SCAN, and missed in the other two. 55 of 57 were found, and missed by 0.13 eV on average (10% of the gap), and by up to 0.67. DD-r²SCAN's missed by 0.13, HISS's by 0.18 and r²SCAN's by 0.28. Differences within a host missed by 0.14 eV, which is 90% of their mean size, though those over 0.2 eV had the right sign in 93% of pairs. The only three in oxides (Ga₂O₃ and ZnO) were all about 0.4 eV too shallow (34 to 71% of their depth). HSE06's gaps of GaN and AlN are 8% too narrow, and the other hybrids' 5 to 16% too wide. Oxides' gaps may be further off.", "relaxation_energies": "Missed. 20 were too large by 0.17 eV on average (53% of the measured mean), as an offset and not a factor, and the other hybrids' were larger still. In GaN about 0.07 eV of that comes from how the measured ones are defined. Changes within a host were good to 28%, and those over 0.1 eV had the right sign in 96% of pairs. Ten phonon energies were 37% too low, largely as they leave out the ions beyond the cell.", "light": "Missed. All 16 energies were too low, by 0.45 eV on average (17%; DD-r²SCAN's missed by 12% and HISS's by 11%) and by up to 1.3 in ZnO, though changes over 0.2 eV within a host all had the right sign. Ten widths in GaN were within 11% on average, but their order was unreliable.", "cross_sections": "Missed badly. 30 of 44 got a value. The 16 that release under three times their relaxation energy were off by a median factor of 10, and by up to 10⁵. The other 14 were off by a median factor of about 6,000, and by up to 10¹⁰ or more, nearly all too low, as were all 7 at attractive centres.", "barriers": "Missed. The cross-sections' own had a value for only 11, which missed by 0.02 eV on average, or as much as their size. Of the 16 classical barriers on the curves, 8 were under 0.1 eV, and the rest were 0.12 to 2.3 eV. So a high barrier or a small cross-section here doesn't show that the real capture is slow."}, "known_error": "A random sample, of 69 levels of 25 defects, was repeated in HSE06 in a cell about twice as large, at one k-point. In gaps over 2 eV the levels moved by 0.3% of the gap on average, the relaxation energies by 1.5% of their mean and the barriers by 5% of theirs. In narrower gaps those were 1.3%, 7% and 27%, the last mostly in a few cases. Cross-sections typically moved under twofold, but at worst by over 10⁵ (in Ge). By the later, fuller set of those repeats, about one in nine distances between the minima, and one in seven Huang–Rhys factors, moved by 10% or more. Searching 26 crossings in all coordinates changed their barriers by about 20% of their mean, and lowered 5 by over 0.1 eV. In a small cell, VASP's HSE06 repeated 172 sums of the two relaxation energies to 0.3% of their mean in the wider gaps, and to 0.5% in the narrower. In one more it ended in another electronic state, and was 55% higher. A barrier that rests on an extended curve is rough. Searching 61 defects again, with three times the random moves, found a lower state at 7 of their 183 stable charges (4%).", "definitions": "Q is the mass-weighted distance along the straight line from the higher charge's minimum (x = 0) to the lower's (x = 1). A charge's relaxation energy is its energy at the other's structure above its own minimum. Its phonon energy is from the cell's curvature along Q about that minimum, and its Huang–Rhys factor counts the phonons in its relaxation. A barrier on the curves is the least classical energy at which the two states meet, with the carrier at its band's edge. Tunnelling or a crossing off the line can make a real activation energy far lower, and a repulsive centre's field adds to it. Marcus's is (released − λ)²/4λ, for the mean relaxation energy λ, where the two are within twofold. A capture is inverted if it releases more than the final charge's relaxation energy. Light's energies are vertical ones, between the level and that band's edge. They're given where they lie in the gap and both charges keep the carrier on the defect, and don't show that it glows. A width is at half height, for a Gaussian. It takes one vibration along the line for all those in the cell, and so is narrower than they would give wherever soft and stiff ones both take part. A cross-section is for direct capture by many phonons alone, into one final structure, and is the coefficient over √(3kT/m), with the density-of-states mass. It leaves out capture through excited or hydrogen-like states, other vibrations, Auger capture and light, so a real one can be far larger. The carrier is taken to be in its band, though many oxides trap holes by themselves. A host's atom between the sites, with an empty site beside it, has sometimes just swung aside by about 1 Å, with its bonds whole. A small v is a vacancy.", "notes_with_values_in_HSE06_unless_they_name_another_method": ["Some of these results are doubtful; see the notes after them."], "band_gap_eV": {"HSE06": 0.79, "DD-r²SCAN": 0.7, "HISS": 1.06, "r²SCAN": 0.45}, "level_above_valence_band_eV": {"HSE06": 0.4, "DD-r²SCAN": 0.36, "HISS": 0.53}, "distance_between_the_minima_u½Å": {"HSE06": 2.58, "DD-r²SCAN": 1.38, "HISS": 2.82}, "longest_move_of_an_atom_Å": {"HSE06": 0.12, "DD-r²SCAN": 0.06, "HISS": 0.13}, "states": [{"charge": -1, "net_spin_μB": 0, "structure_in_HSE06": "One H lies between the sites, with 1 Ge at 1.54 Å. A 4-fold site of Ge is empty, 1.07 Å from the H.", "relaxation_energy_eV": {"HSE06": 0.05, "DD-r²SCAN": 0.03, "HISS": 0.08}, "phonon_energy_meV": {"HSE06": 9, "DD-r²SCAN": 11, "HISS": 10}, "Huang_Rhys_factor": {"HSE06": 5.5, "DD-r²SCAN": 2.4, "HISS": 8.2}}, {"charge": -2, "net_spin_μB": 1, "structure_in_HSE06": "One H lies between the sites, with 1 Ge at 1.54 Å. A 4-fold site of Ge is empty, 1.05 Å from the H.", "relaxation_energy_eV": {"HSE06": 0.08, "DD-r²SCAN": 0.03, "HISS": 0.11}, "phonon_energy_meV": {"HSE06": 9, "DD-r²SCAN": 12, "HISS": 11}, "Huang_Rhys_factor": {"HSE06": 9.1, "DD-r²SCAN": 2.7, "HISS": 10.0}}], "electron_capture": {"reaction": "v_Ge–H_i(-1) + e⁻ → v_Ge–H_i(-2)", "centre": "repulsive", "energy_released_eV": {"HSE06": 0.39, "DD-r²SCAN": 0.34, "HISS": 0.53}, "barrier_rests_on_an_extended_curve_in": "HSE06", "barrier_on_the_curves_eV": {"HSE06": 0.21, "DD-r²SCAN": 0.35, "HISS": 0.34}, "Marcus's_barrier_eV": {"HSE06": 0.43, "DD-r²SCAN": 0.86, "HISS": 0.48}, "emitted_light_eV": {"HSE06": 0.31, "DD-r²SCAN": 0.31, "HISS": 0.42}, "its_width_at_0_K_eV": {"HSE06": 0.07, "DD-r²SCAN": 0.05, "HISS": 0.09}, "absorbed_light_that_frees_the_carrier_eV": {"HSE06": 0.44, "DD-r²SCAN": 0.37, "HISS": 0.61}, "doubts_on_the_cross_section": "In HSE06 the capture releases over three times its relaxation energy, where one vibration gives far too little, and other routes usually take over.", "direct_multiphonon_cross_section_at_300_K_cm²": {"HSE06": 8.1e-19, "DD-r²SCAN": 9.3e-21, "HISS": 1.4e-20}, "its_range_among_the_hybrids_in_decades": 1.9, "in_HSE06": {"coupling_eV_per_u½Å": 0.0051, "coupling_taken_at": "v_Ge–H_i(-2)", "Sommerfeld_factor_at_300_K": 0.17, "coefficient_at_300_K_cm³_per_s": 2e-11, "cross_section_cm²": {"150 K": 2.5e-21, "450 K": 8.1e-18}, "its_activation_energy_near_300_K_eV": 0.17}}, "hole_capture": {"reaction": "v_Ge–H_i(-2) + h⁺ → v_Ge–H_i(-1)", "centre": "attractive", "energy_released_eV": {"HSE06": 0.4, "DD-r²SCAN": 0.36, "HISS": 0.53}, "barrier_on_the_curves_eV": {"HSE06": "not found, as the level stops moving", "DD-r²SCAN": "not found, as too few points count", "HISS": "not found, as the level stops moving"}, "Marcus's_barrier_eV": {"HSE06": 0.46, "DD-r²SCAN": 0.98, "HISS": 0.48}, "emitted_light_eV": {"HSE06": 0.35, "DD-r²SCAN": 0.34, "HISS": 0.45}, "its_width_at_0_K_eV": {"HSE06": 0.04, "DD-r²SCAN": 0.04, "HISS": 0.05}, "absorbed_light_that_frees_the_carrier_eV": {"HSE06": 0.48, "DD-r²SCAN": 0.39, "HISS": 0.64}, "no_cross_section": "The curves give none."}, "agreement_between_methods": {"the_level_lies": {"in the gap's upper half": "HSE06, DD-r²SCAN and HISS"}, "the_electron's_capture_is": {"inverted": "HSE06, DD-r²SCAN and HISS"}, "the_hole's_capture_is": {"inverted": "HSE06, DD-r²SCAN and HISS"}, "range_of_λ_among_the_hybrids_as_percent_of_its_mean": 110}, "atoms_in_HSE06": {"orbital_that_takes_the_carrier": "By Löwdin's projections at x = 0.5 and one k-point, which can make like atoms differ, it has 20% on Ge3 (mostly p) and 6% on Ge4 (mostly p), and 22% on the half of the atoms that is furthest from the defect.", "bonds_and_near_distances_that_change_most_Å_from_-1_to_-2": ["Ge4–Ge3 3.052 → 3.166", "Ge4–Ge2 3.392 → 3.309", "Ge3–Ge2 3.389 → 3.308", "Ge4–Ge5 2.584 → 2.540", "Ge3–Ge6 2.584 → 2.540", "Ge6–Ge7 2.523 → 2.488", "Ge8–Ge5 2.523 → 2.488", "Ge7–Ge9 2.491 → 2.470", "Ge8–Ge10 2.491 → 2.470"], "shortest_distances_between_a_vacancy's_neighbours_Å": ["Ge–Ge 3.05 → 3.17 (4.00 in the perfect crystal)", "Ge–Ge 3.39 → 3.31 (4.00 in the perfect crystal)", "Ge–Ge 3.39 → 3.31 (4.00 in the perfect crystal)", "Ge–Ge 3.85 → 3.81 (4.00 in the perfect crystal)", "Ge–Ge 3.91 → 3.84 (4.00 in the perfect crystal)", "Ge–Ge 3.91 → 3.84 (4.00 in the perfect crystal)"], "columns": "atom | place at x = 0, in Å from the defect's middle | move to x = 1, in Å | moments at x = 0 and 1, in μB", "nearest_atoms": ["H1 | -0.30 0.33 0.30 | 0.00 -0.04 0.00 | 0.00 0.01", "Ge1 | -1.21 1.18 1.21 | 0.01 -0.01 -0.01 | 0.00 0.01", "Ge2 | 1.50 0.82 -1.50 | -0.02 -0.02 0.02 | 0.00 0.03", "Ge3 | -0.76 -1.71 -1.40 | -0.04 0.10 -0.04 | 0.00 0.15", "Ge4 | 1.40 -1.71 0.76 | 0.04 0.10 0.04 | 0.00 0.15", "Ge5 | 2.94 -0.36 2.33 | 0.06 -0.03 0.06 | 0.00 0.06", "Ge6 | -2.33 -0.36 -2.94 | -0.06 -0.03 -0.06 | 0.00 0.06", "Ge7 | -3.84 -1.72 -4.44 | -0.04 0.00 -0.04 | 0.00 0.03", "Ge8 | 4.43 -1.72 3.84 | 0.04 0.00 0.04 | 0.00 0.03", "Ge9 | -5.30 -0.34 -5.90 | -0.02 0.00 -0.02 | 0.00 0.01", "Ge10 | 5.90 -0.34 5.30 | 0.02 0.00 0.02 | 0.00 0.01"]}, "curves_in_HSE06": {"columns": "x | Q in u½Å | the cell's energy in eV above its own minimum, of v_Ge–H_i(-1) | of v_Ge–H_i(-2). Brackets mark a point that the curve leaves out, as one charge's electrons are changing their state there or before it, and a dash one that wasn't obtained.", "points": ["-5.52 | -14.23 | 2.613 | –", "-4.14 | -10.67 | 1.409 | (2.026)", "-2.82 | -7.28 | 0.621 | (1.192)", "-1.60 | -4.12 | 0.184 | 0.553", "0.00 | 0.00 | 0.000 | 0.078", "0.25 | 0.64 | 0.004 | 0.043", "0.50 | 1.29 | 0.013 | 0.019", "0.75 | 1.93 | 0.028 | 0.005", "1.00 | 2.58 | 0.048 | 0.000", "2.38 | 6.14 | 0.203 | 0.081", "4.80 | 12.37 | (1.051) | 0.876", "5.61 | 14.46 | – | 1.406", "6.97 | 17.97 | – | 2.590"]}, "host_crystal": {"primitive_cell_Å": ["0.0000 2.8289 -2.8289", "-2.8285 -2.8288 0.0000", "0.0000 2.8289 2.8289"], "supercell_matrix": [[3, 6, 3], [3, 0, 3], [3, 0, -3]], "nearest_image_Å": 17, "means_over_directions_in_HSE06": {"optical_permittivity": 15.36, "static_permittivity": 15.4}, "masses_of_one_band_and_valley_in_HSE06": {"electron": {"density_of_states": 0.21, "harmonic_mean": 0.12}, "hole": {"density_of_states": 0.39, "harmonic_mean": 0.077}}}, "notes_on_the_results": {"notes_with_values_in_HSE06_unless_they_name_another_method": ["In the search for starts v_Ge–H_i(-1) had another spin within 0.1 eV, so its spin is undecided.", "In HSE06 and HISS the level stops moving along the line before it reaches the valence band. An excited state, which an extended curve may follow, or other motions could still take it there, so this doesn't show that holes are captured slowly.", "In DD-r²SCAN part of the carrier's orbital lies far from the defect's middle, so its values may depend on the cell's size.", "In r²SCAN a carrier spread over the cell on relaxing, so there are no values."]}, "run_times": ["HSE06 relaxation and search for lower electronic states in our DFT code (216 atoms): 53 s on one H100.", "HSE06 relaxation and search for lower electronic states in our DFT code, 2 runs (216 atoms): 56 to 62 s each on one H200.", "HSE06 in our DFT code: both charges' relaxations, the points of both curves, and the searches for lower electronic states (216 atoms): 513 s on one H200.", "HSE06 relaxation of the perfect supercell, and band edges in the primitive cell, in our DFT code (216 atoms): 23 s on one H200.", "HSE06 electron–phonon couplings with the band edges in our DFT code (216 atoms): 458 s on one H200.", "DD-r²SCAN in our DFT code: both charges' relaxations, the points of both curves, and the searches for lower electronic states (216 atoms): 910 s on one H200.", "DD-r²SCAN relaxation of the perfect supercell, and band edges in the primitive cell, in our DFT code (216 atoms): 24 s on one H200.", "HISS in our DFT code: both charges' relaxations, the points of both curves, and the searches for lower electronic states (216 atoms): 812 s on one H200.", "HISS relaxation of the perfect supercell, and band edges in the primitive cell, in our DFT code (216 atoms): 38 s on one H200.", "r²SCAN in our DFT code: both charges' relaxations, the points of both curves, and the searches for lower electronic states (216 atoms): 4,484 s on 32 vCPUs (AMD EPYC).", "r²SCAN relaxation of the perfect supercell, and band edges in the primitive cell, in our DFT code (216 atoms): 76 s on 32 vCPUs (AMD EPYC)."]}